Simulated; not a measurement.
{"formula": "Mg6Cu16Si7", "space_group": "Fm-3m", "property": "pair of antisites", "of": {"defect": "Cu and Si on each other's sites", "charge": 0}, "method": {"name": "r²SCAN supercell, relaxed in a fixed cell", "program": "dft", "known_error": "It wasn't checked against measurement; in our tests larger cells changed it by up to 0.52 eV, and may change it by more where the two atoms aren't neighbours or leave their sites."}, "notes": ["Two nearby atoms of unlike elements, from among Cu, Mg and Si, were exchanged in a supercell of 58 atoms that repeats every 8.2 Å, and all atoms were relaxed in the fixed cell.", "An element's sites are numbered in the order in which the structure lists them."], "values": {"energy_to_exchange_two_nearby_atoms_eV": 1.03}, "structure": {"cell": {"a": 11.584}, "sites": [["Mg", "24e", 0.2965, 0, 0], ["Cu", "32f", 0.1201, 0.1201, 0.1201], ["Cu", "32f", 0.3319, 0.3319, 0.3319], ["Si", "4a", 0, 0, 0], ["Si", "24d", 0, 0.25, 0.25]], "relaxed_in": "r²SCAN", "starting_structure": "a measured one from the Crystallography Open Database"}, "ground_state": {"method": "r²SCAN", "program": "dft", "energy_above_hull_meV_per_atom": 0, "magnetic_order": "none"}, "notes_on_the_results": {"notes": ["The cheapest pair is Cu2–Si2 (2.36 Å), whose exchange takes 1.03 eV.", "The mean distance to the atoms that were nearest to each site goes from 2.47 to 2.48 Å with Si on Cu2's site (4 Cu and 2 Si, which end at 2.29 to 2.58 Å) and from 2.45 to 2.48 Å with Cu on Si2's site (7 Cu and 1 Si, which end at 2.29 to 2.60 Å).", "A learned potential (PET-OMat) gave DFT its first guesses, and found no other low minimum by pushing the atoms around this pair, leaving aside any in which it goes back. Also relaxed: Cu1–Mg (2.84 Å), 0.33 eV higher; Cu1–Si2 (2.54 Å), 0.40 eV higher; Cu1–Si1 (2.41 Å), 0.44 eV higher; Cu2–Si1 (4.73 Å), 0.75 eV higher; Cu2–Mg (2.78 Å), 0.91 eV higher. That comparison is only on the relaxation's coarser k-points. Further pairs were relaxed only with that potential, which puts Mg–Si2 (2.95 Å) and Mg–Si1 (3.43 Å) higher, though it can misrank them."]}, "run_times": {"this_property": ["The learned potential PET-OMat, relaxations of a supercell with an antisite pair (58 atoms, 8 defect positions): 59 s on 16 vCPUs (AMD EPYC).", "r²SCAN relaxation in a fixed cell (58 atoms, 25 k-points, 4 steps): 5 s on one H100 GPU.", "r²SCAN relaxation in a fixed cell, 4 runs (58 atoms, 25 k-points, 4 steps): 64 s to 1.9 min each on 16 vCPUs (Intel Xeon), summing to 5.9 min.", "r²SCAN relaxation in a fixed cell, 2 runs (58 atoms, 25 k-points): 2.2 min (3 steps) and 2.4 min (4 steps) on 4 vCPUs (Intel Xeon 6975P-C).", "r²SCAN single point, 9 runs: from 12 s (29 atoms, 50 k-points) to 14 min (58 atoms, 25 k-points, spin-polarised) on 4 vCPUs, summing to 60 min.", "r²SCAN single point, 5 runs: from 1.9 min to 6.3 min (both of those: 58 atoms, 25 k-points, spin-polarised) on 16 vCPUs (Intel Xeon), summing to 16 min.", "r²SCAN single point (58 atoms, 196 k-points): 10 s on one H100 GPU.", "Together these used 10 vCPU-hours and 16 s of an H100.", "Its runs, timed or not, include those on the perfect crystal."]}}